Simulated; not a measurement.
{"step": "ZnCl* + H* → Zn* + HCl*", "face": "Co(0001)", "about": "Part of a network of reactions for the thermal atomic layer deposition of Co on itself. The slab was cut from the crystal at rev-vdW-DF2's lattice (a = 2.478, c = 4.003 Å), and is 6.0 Å thick, with its lowest 50% of atoms held. It's a magnet in rev-vdW-DF2, with up to 1.7 μB on an atom, and the learned potentials that proposed its structures take no spin. In rev-vdW-DF2's tests of this slab with Cl, CO and an adatom, a finer k-mesh than the energies' moved an energy of adsorption by up to 0.02 eV (1.2%), a wider cell (where the site was the same) by 0.01 eV (0.7%), and more held layers by 0.02 eV (0.9%), where the percentages are of those energies' mean size. r²SCAN+rVV10 makes the clean slab a stronger magnet than rev-vdW-DF2 does (1.80 μB an atom against 1.67), and can stand apart on it: counted from CH₄ and H₂, it puts a C atom 0.67 eV higher, against at most 0.13 on the pure metals without spin.", "method": "Plane-wave PAW DFT in our DFT code. rev-vdW-DF2 made the structures and vibrations, from starts that learned potentials proposed, and r²SCAN+rVV10, optB88-vdW and RPBE are single points on those structures. optB88-vdW is close kin to rev-vdW-DF2, so their agreement shows little, and RPBE has no dispersion, so it binds large fragments too weakly. A star marks what is adsorbed. Each fragment is alone in its cell on a clean face, where a film that grows is crowded and rough. Energies are electronic, with no zero-point energy unless they say so. The slab is Co64, with its lowest 32 atoms held, in a cell of 0.85 nm² by 27.5 Å, with a dipole correction. Its k-mesh is 2×2 shifted for structures and 3×3 shifted for energies, which are extrapolated from a Gaussian smearing of 0.2 eV. Each energy had a search for lower electronic states. rev-vdW-DF2's also tested for a magnet, and the other methods have spin only where it found one. Wavenumbers are with the slab held still, so by the reduced mass the stretch of a bond to one of its atoms is too low, by up to about half where that atom is much the lighter. Reactants and products are each at their lowest found, and apart, from runs that aren't among those timed here. Atoms count as bonded within 1.22 times the sum of their covalent radii plus 0.1 Å, and hollows of different stacking aren't told apart.", "search": "The learned potential PET-MAD began 36 scans and 80 guesses with the bonds half made, and refined the lowest. DFT tried 1 of the lowest paths, and a lower one may exist. Moves between sites and conformers are taken to be faster than the step. One calculator jumped between all these structures, which is the likely cause of any warning on its trajectory's energy.", "known_errors": ["Against 15 barriers of small molecules on Ru, Rh, Ir and NiAl, derived from measurements (three are those of functionals that match molecular beams, one of them RPBE), the mean absolute error was 0.41 eV (46% of the mean size) in rev-vdW-DF2, 0.50 (55%) in r²SCAN+rVV10, 0.35 (39%) in optB88-vdW and 0.16 (18%) in RPBE. On average rev-vdW-DF2 put the 7 from the gas 0.56 eV (77%) too low, the 5 splittings on the surface 0.29 eV (31%) too low and the 3 recombinations 0.28 eV (22%) too high. In rev-vdW-DF2, 29 differences between them of over 0.2 eV (0.87 on average) were 58% off, and 86% had the right sign. So rev-vdW-DF2 missed our pass mark (0.2 eV and 25%, with differences under 50% off and 85% right in sign). RPBE met it. Trends between faces are barely tested. No measured case had a halogen, a precursor or a large ligand, or was on Mo or a silicide.", "In all 26 whole reactions that were checked against tabulated enthalpies (of metal halides, carbonyls and RuO₄), all four methods put the way from the gaseous precursor to the film too far uphill, by a mean 1.6 to 1.9 eV a molecule (47% to 57% of the mean size). Their spread doesn't show this error, and how it's shared among the steps is unknown.", "A random 162 steps were searched again on PET-MAD alone, about three times as hard and from another seed. In rev-vdW-DF2 its top was over 0.1 eV lower (about 14% of a typical barrier) in 24, and that much higher in 11. Only 10 of the lower ones were converged saddles that lead to the products, and those were at most 0.5 eV lower.", "As a test of the program alone, VASP made r²SCAN+rVV10 single points on the same structures for 1099 steps of smaller fragments without spin. Its barriers differed from our DFT code's by a mean 0.004 eV (0.6% of their mean size), and by at most 0.03."], "outcome": "On the lowest proposed path DFT couldn't converge this step's saddle, so the barrier is only an estimate, which may be too high or too low. The top is no stationary point: DFT relaxed it with its reacting coordinates held where PET-MAD's path was highest, and with springs on any other bond within the adsorbate that was about to part. Its distances from the slab were held too, as a first relaxation slid away from that point or was otherwise unsound. ", "reaction_energy_eV": {"rev-vdW-DF2": 1.51, "r²SCAN+rVV10": 1.79, "optB88-vdW": 1.5, "RPBE": 1.74, "range": "0.29 eV, 18% of their mean size (0.29 eV without RPBE)", "signs": "agree"}, "in_rev-vdW-DF2": {"apart": {"ZnCl*": "Zn to 3 Co", "H*": "H to 3 Co", "Zn*": "Zn to 3 Co", "HCl*": "Cl to 1 Co"}, "at_the_top": {"bonds_to_the_slab_Å": {"Zn1–Co(s)": [2.4, 2.4, 2.5]}, "own_bonds_Å": {"Cl2–H3": 1.28}, "bader_charge_e": 0.17, "bader_charges_e": {"Zn1": 0.17, "Cl2": -0.28, "H3": 0.27}, "work_function_eV": {"clean": 5.21, "with_it": 4.49}, "d_band_centre_of_the_bonded_atoms_when_clean_eV": -1.39, "moment_of_the_cell_μB": {"clean": 106.89, "with_it": 106.53}, "largest_move_of_a_slab_atom_Å": 0.03, "wavenumbers_cm-1": "196i 176i 14i 8 12 56 77 173 2915", "structure_Å": "Zn1 0.00 0.00 1.95; Cl2 0.18 0.47 6.57; H3 0.00 -0.69 7.08; Co(s) 1.36 0.79 0.01; Co(s) -1.16 0.80 0.00; Co(s) 0.10 -1.39 0.00"}}, "notes": ["In RPBE the top lies below the reactants or the products, so the barrier is only the rise to the higher of those."], "run_times": ["a search for a fragment's poses with the learned potential PET-MAD (66 atoms): 152 s on 16 vCPUs (Intel Xeon).", "a search for a step's saddles with the learned potential PET-MAD (67 atoms): 3,857 s on 16 vCPUs (Intel Xeon).", "rev-vdW-DF2 search for a saddle and its ends in our DFT code, with the learned potential PET-MAD choosing the steps (67 atoms): 879 s on 16 vCPUs (AMD EPYC).", "rev-vdW-DF2 relaxation of a slab in our DFT code (64 atoms): 82 s on 16 vCPUs (Intel Xeon).", "rev-vdW-DF2 single point on a slab in our DFT code, with a search for lower electronic states, 3 runs (64 to 67 atoms): 202 to 621 s each on 16 vCPUs (AMD EPYC, Intel Xeon).", "r²SCAN+rVV10 single point on a slab in our DFT code, with a search for lower electronic states, 2 runs (64 to 67 atoms): 370 to 617 s each on 16 vCPUs (Intel Xeon).", "optB88-vdW single point on a slab in our DFT code, with a search for lower electronic states, 2 runs (64 to 67 atoms): 180 to 235 s each on 16 vCPUs (AMD EPYC, Intel Xeon).", "RPBE single point on a slab in our DFT code, with a search for lower electronic states, 2 runs (64 to 67 atoms): 193 to 527 s each on 16 vCPUs (Intel Xeon).", "rev-vdW-DF2 relaxation of a held top in our DFT code, with the learned potential PET-MAD choosing the steps (67 atoms): 227 s on 16 vCPUs (AMD EPYC).", "rev-vdW-DF2 force constants of an adsorbate by finite differences in our DFT code (67 atoms): 818 s on 16 vCPUs (Intel Xeon)."]}